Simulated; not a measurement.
{"formula": "MgAg4In", "space_group": "C2/m", "property": "relaxed structure and formation energy", "method": {"name": "r²SCAN", "program": "dft", "known_error": "On alloys and other crystals with few anions or none in our tests, it missed measured formation enthalpies by 0.05 eV per atom and volumes by 1.5% on average. Its competing phases and elements may have used one too. Put on one zero, their energies agreed within 0.13 meV per atom in nine of ten, but about one magnetic run in fifty ended in another state."}, "notes": ["A learned potential took the relaxation's first steps, and DFT finished it. No distortion of lower symmetry was looked for, except any that an order of spins or orbitals brings, so the crystal may be unstable against one.", "The hull is built from a list of measured and predicted phases of these elements, in the same method. Most of those were relaxed by a learned potential and then loosely by DFT, which in a few left the potential's cell as it was.", "In our tests the cohesive energies of 22 transition metals missed by 0.4 eV per atom on average, and a compound carries its elements' errors in proportion.", "The states at the Fermi level are averaged over about 0.1 eV.", "A label such as Ag1 counts that element's sites, in the structure's order.", "The formation energy is relative to hcp Mg, fcc Ag and tetragonal In."], "structure": {"cell": {"a": 4.882, "b": 9.273, "c": 4.876, "beta": 98.36}, "sites": [["Mg", "2a", 0, 0, 0], ["Ag", "4g", 0, 0.3315, 0], ["Ag", "4h", 0, 0.1662, 0.5], ["In", "2d", 0, 0.5, 0.5]], "relaxed_in": "r²SCAN", "before_relaxation": {"source": "a calculated one from the Alexandria database", "space_group": "C2/m", "cell": {"a": 4.892, "b": 9.424, "c": 4.9, "beta": 95.29}, "sites": [["Mg", "2a", 0, 0, 0], ["Ag", "4g", 0, 0.3319, 0], ["Ag", "4h", 0, 0.1654, 0.5], ["In", "2d", 0, 0.5, 0.5]]}}, "values": {"formation_energy_eV_per_atom": -0.107, "energy_above_hull_meV_per_atom": 7, "cohesive_energy_eV_per_atom": 2.7, "band_gap_eV": 0.0, "states_at_fermi_level_per_eV_per_atom": 0.25, "unenhanced_sommerfeld_coefficient_mJ_per_K2_per_mol_of_atoms": 0.6, "density_g_per_cm3": 8.68, "volume_Å3_per_atom": 18.2, "magnetic_order": "none", "dimensions_of_bonding": 3, "is_polar": false, "nearest_neighbours_Å": {"Ag–Ag": 2.87, "Mg–Ag": 2.88, "Ag–In": 2.89}, "neighbours": {"Mg": "10 Ag (4 at 2.88, 4 at 2.90 and 2 at 3.07 Å) and 2 In at 3.19 Å [cuboctahedron]", "Ag1": "7 Ag at 2.87 to 3.19 Å, 2 In at 2.90 Å and 3 Mg (2 at 2.90 and 1 at 3.07 Å) [cuboctahedron]", "Ag2": "7 Ag at 2.88 to 3.19 Å, 2 Mg at 2.88 Å and 3 In (2 at 2.89 and 1 at 3.10 Å) [cuboctahedron]", "In": "10 Ag (4 at 2.89, 4 at 2.90 and 2 at 3.10 Å) and 2 Mg at 3.19 Å [cuboctahedron]"}, "lowest_mixture_of_other_formulas": [{"formula": "Mg3Ag7In2", "space_group": "I4/mmm", "share_of_atoms": 0.556, "formation_energy_eV_per_atom": -0.15, "structure_is_from": "Alexandria"}, {"formula": "Ag3In", "space_group": "Pmmn", "share_of_atoms": 0.296, "formation_energy_eV_per_atom": -0.054, "structure_is_by_analogy": true}, {"formula": "Mg3Ag13", "space_group": "P4mm", "share_of_atoms": 0.148, "formation_energy_eV_per_atom": -0.098, "structure_is_by_analogy": true}], "energy_above_that_mixture_meV_per_atom": 7}, "notes_on_the_results": {"notes": ["Learned potentials relaxed some other structures of this formula and put them higher, and DFT didn't calculate them. The nearest is in space group F-43m, and is estimated to lie about 80 meV per atom higher.", "The relaxed crystal is itself among the listed phases, one from Alexandria.", "No lower state came from starting with parallel spins."]}, "run_times": {"relaxation_and_ground_state": ["The learned potential PET-MAD, first guess at the structure, which DFT may not use (6 atoms): 13 s on 4 vCPUs (Intel Xeon).", "r²SCAN single point, 5 runs (6 atoms): from 9 s (90 k-points, spin-polarised) to 28 s (800 k-points) on 4 vCPUs (AMD EPYC), summing to 81 s.", "r²SCAN relaxation, 2 runs (6 atoms): 13 s (360 k-points, 4 steps) and 25 s (800 k-points, 11 steps) on 16 vCPUs (AMD EPYC).", "r²SCAN single point with band energies (6 atoms, 432 k-points, bands at 620 k-points): 16 s on 16 vCPUs (AMD EPYC).", "Together these used 21 vCPU-minutes."]}}